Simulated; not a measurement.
{"formula": "Cu2CdSiTeSe3", "space_group": "Cm", "property": "lattice thermal conductivity", "of": {"temperature_K": 600}, "method": {"name": "the phonons' Boltzmann equation with three-phonon, four-phonon and isotope scattering, and wave-like tunnelling between branches, on forces from r²SCAN", "program": "The DFT code, phono3py 4.13 and FourPhonon 1.3, with our own scripts for the force constants", "known_error": "In our tests near 300 K, some in PBEsol, crystals that were too anharmonic for this method or had imaginary modes came out at 0.3 to 4 times the measured value."}, "notes": ["Te and Se are ordered here on sites with like surroundings, over which a real sample may mix them at random. The conductivity is the ordered model's. Scattering by disorder is left out, so the disordered alloy's may be several times lower, above all where it mixes unlike masses.", "An element's sites are numbered in the order in which the structure lists them.", "Wavevectors q are in the reciprocal axes of the conventional cell.", "The values leave out spin–orbit coupling.", "The remaining notes are on the crystal's structure and ground state.", "r²SCAN puts Cu's and Ag's filled d levels too high, so such a compound's gap is typically 0.6 to 1.1 eV too narrow, and can close."], "caution": "Some of these results are doubtful; see the notes after them.", "values": {"conductivity_W_per_m_K": null}, "structure": {"cell": {"a": 8.287, "b": 8.237, "c": 6.878, "beta": 126.03}, "sites": [["Cu", "4b", 0, 0.2373, 0], ["Cd", "2a", 0.4943, 0, 0.4776], ["Si", "2a", 0.9767, 0, 0.4798], ["Te", "2a", 0.3524, 0, 0.7599], ["Se", "2a", 0.8913, 0, 0.7448], ["Se", "4b", 0.3576, 0.2779, 0.2237]], "relaxed_in": "r²SCAN", "starting_structure": "a calculated one from the Open Quantum Materials Database"}, "ground_state": {"method": "r²SCAN", "program": "dft", "energy_above_hull_meV_per_atom": 21, "magnetic_order": "none"}, "notes_on_the_results": {"notes": ["The conductivity isn't settled, since in displacements as large as thermal motion's at 600 K the cubic forces are 30.3% of the harmonic ones, and we trust force constants of the lattice at rest only up to 30%. Its phonons' widths are on average 8.0% of their frequencies. The fitted force constants give no imaginary phonon.", "The solution itself came to 1.50 W/(m K), as a mean over directions. That and the figures below may be far off, and count as no values. In our tests, crystals that were too anharmonic mostly came out at 0.4 to 0.9 times their measured conductivities, but CuI at 4 times. The force constants were fitted to the forces in 178 randomly displaced supercells, with Born charges found by perturbation theory with r²SCAN.", "By direction, the solution came to 1.54 W/(m K) along a, 1.60 along b and 1.39 along c, and its principal values are 1.36, 1.55 and 1.60. The lowest lies 11° from the normal to a and b.", "The heat capacity is 1.72 MJ/(m³ K). In displacements as large as classical thermal motion's, the cubic forces are 30% of the harmonic ones. The strongest bonds set that figure, which says little of a loosely held atom. Over all the modes, most of which carry little heat, the phonons' widths are on average 8.0% of their frequencies. Four-phonon collisions make 24% of the scattering of those that carry the heat.", "Half of the heat is carried by phonons below 25 cm⁻¹, and nine tenths below 56, in a spectrum that reaches 405 and whose widest gap runs from 202 to 356. Half is carried by free paths of over 67 nm, in modes that hold 0.24% of the heat capacity. Half is carried by phonons that are faster than 2.0 km/s, and half by those that live longer than 25 ps. These medians follow whichever modes still carry the heat, so more scattering can raise them.", "By frequency, 33% of the heat is carried below 20 cm⁻¹, and from there, in steps of 10 cm⁻¹, the shares are 32, 16, 7, 4, 2 and 2%, with 4% above 80. By branch, counted from the lowest at each wavevector, the first 6 carry 36, 31, 21, 1, 3 and 3%, and the other 18 together 5%.", "These are the 8 modes with the largest shares of the heat on this mesh of 1,458 wavevectors, each with its number of equivalent wavevectors, its frequency, speed and lifetime, and their joint share: branch 1 at q = (1/9, 1/9, 0), ×4, 14 cm⁻¹, 2.3 km/s, 88 ps, 3.4%; branch 3 at q = (1/9, 0, 0), ×2, 25 cm⁻¹, 4.4 km/s, 36 ps, 3.0%; branch 3 at q = (0, 1/9, 0), ×2, 19 cm⁻¹, 4.2 km/s, 48 ps, 2.9%; branch 1 at q = (1/9, 1/9, −1/9), ×4, 13 cm⁻¹, 2.3 km/s, 77 ps, 2.8%; branch 2 at q = (0, 1/9, 0), ×2, 12 cm⁻¹, 2.6 km/s, 110 ps, 2.7%; branch 3 at q = (1/9, 1/9, −1/9), ×4, 29 cm⁻¹, 3.9 km/s, 24 ps, 2.5%; branch 3 at q = (1/9, 1/9, 0), ×4, 29 cm⁻¹, 4.0 km/s, 22 ps, 2.4%; branch 2 at q = (1/9, 0, −1/9), ×2, 11 cm⁻¹, 2.0 km/s, 130 ps, 2.3%. The modes nearest Γ also stand for the longer waves that the mesh misses, so their shares, and those of the lowest frequencies, depend on the mesh. The four-phonon rates are sampled at random, so the lifetime and share of a mode that is scattered mostly that way can be far off.", "It would be 31% higher without four-phonon scattering, the same with one isotope of each element, and the same by relaxation times, which treat every collision as resisting the flow. Tunnelling between modes gives 10% of it, or 0.16 W/(m K), which is left out of the shares of the heat above. Our own correction for the longest sound waves, which phono3py's mesh samples poorly, gives 16% of the conductivity. In grains of 100 nm, whose walls scatter every phonon, it is 0.94 W/(m K), or 63% as much. That includes 0.16 W/(m K) of tunnelling, which was calculated again with the walls' scattering added to the modes' widths. Of the heat in those grains, tunnelling aside, half is carried below 32 cm⁻¹ and nine tenths below 72, and the lowest three branches carry 80%. With tunnelling, the conductivity within such a grain is 0.97 W/(m K) along a, 1.03 along b and 0.85 along c. Tunnelling isn't calculated again for the mean values without four-phonon scattering and with one isotope of each element, but is held at 0.16 W/(m K).", "By the fitted force constants, the lowest optical mode at Γ is 46 cm⁻¹, moving the atoms mostly along b, with 41% of its kinetic energy on Cd, 26% on Se (18% on Se2), 23% on Cu and 11% on Te; and the lowest mode of the waves that double the cell, at q = (1, 0, 1/2), is 40 cm⁻¹, with 50% of its kinetic energy on Cu, 31% on Se (20% on Se2 and 11% on Se1) and 18% on Te. Under 40 cm⁻¹ the fit can be off by tens of cm⁻¹, and can hide a weak instability. A mode can be low because its atoms are heavy, so these shares needn't show which atom is held most loosely.", "At 600 K its phonons are strongly damped. Heat then also shifts their frequencies, which is left out, and can change the value by a third or more.", "A separate calculation of its harmonic spectrum, by frozen waves, found no imaginary mode at its own wavevectors."]}, "run_times": {"this_property": ["Drawing of randomly displaced supercells: 1 s on 4 vCPUs (Intel Xeon).", "r²SCAN single point, 88 runs: from 11 s (32 atoms, 12 k-points) to 41 s (40 atoms, 16 k-points) on 16 vCPUs (AMD EPYC), summing to 24 min.", "r²SCAN single point, 94 runs: from 20 s (24 atoms, 9 k-points) to 51 s (40 atoms, 6 k-points) on 4 vCPUs (AMD EPYC), summing to 52 min.", "r²SCAN DFPT permittivity and Born charges with their ground state (8 atoms, 200 k-points, further k-points of its own for the field's response): 1.9 min on 16 vCPUs (AMD EPYC).", "phono3py and FourPhonon, phonon Boltzmann transport with three-phonon scattering and randomly sampled four-phonon processes, after a fit of force constants to given forces (8 atoms, 1,458 three-phonon q-points): 6.9 min on 16 vCPUs (AMD EPYC).", "Together these used 12 vCPU-hours."]}}